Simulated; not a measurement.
{"formula": "Mg2Cu3Al2", "space_group": "R-3m", "property": "orbital make-up of the electronic states", "method": {"name": "r²SCAN, with Löwdin's projections of the states", "program": "our DFT code", "known_error": "In our tests on 61 crystals, our DFT code and VASP agreed within 0.05 eV on a centre and 1 point on a share nine times in ten, but another choice of orbitals often changes a share by 10 to 60% of itself, and typically moves a centre by 0.1 eV, or by 0.3 for an early metal's d and 0.7 for a metal's p."}, "notes": ["Our DFT code projects the states on free atoms' orbitals, made orthogonal by Löwdin's method, and our own script averages over energy, so counts and shares are approximate.", "A shell's centre is the mean energy of the middle 80% of its filled states, over all its element's atoms, and its marks are the means around their 10% and 90% points. Its count includes its share of the bonds, so a formally empty shell has one too.", "Energies are from the Fermi level, and states are counted down to −12 eV, or −17 for Al 3p. A shell may have gaps between its marks, so its centre is a mean and needn't be a level. Weight in a distant band can pull a mark far out, and the centre too.", "Densities of states are of both spins, and are converged to about 5%, except beside narrow peaks and in dips. Those at the Fermi level are averaged over about 0.1 eV, so beside a steep edge they take in its tail."], "caution": "Some of these results are doubtful; see the notes after them.", "structure": {"cell": {"a": 4.173, "c": 21.614}, "sites": [["Mg", "6c", 0, 0, 0.1268], ["Cu", "3a", 0, 0, 0], ["Cu", "6c", 0, 0, 0.2594], ["Al", "6c", 0, 0, 0.3763]], "relaxed_in": "r²SCAN", "starting_structure": "a calculated one from the Alexandria database"}, "values": {"filled_shells": {"Cu 3d": {"electrons_per_atom": 9.8, "centre_eV": -3.88, "lower_mark_eV": -4.8, "upper_mark_eV": -3.1}, "Al 3p": {"electrons_per_atom": 2.9, "centre_eV": -3.71, "lower_mark_eV": -7.5, "upper_mark_eV": -0.7}}, "states_at_the_fermi_level_per_eV_per_atom": 0.25, "mean_states_per_eV_per_atom_in_ranges_from_the_fermi_level": {"−1.5 to 0 eV": 0.29, "−0.3 to 0 eV": 0.26, "0 to 0.3 eV": 0.24, "0 to 1.5 eV": 0.25}, "shares_at_the_fermi_level_percent": {"Al 3p": 41, "Cu 3d": 10, "the rest": 49}, "states_at_the_fermi_level_per_eV_per_atom_of_its_element": {"Cu 3d": 0.059, "Al 3p": 0.35}}, "ground_state": {"method": "r²SCAN", "program": "our DFT code", "energy_above_hull_meV_per_atom": 75, "magnetic_order": "none"}, "notes_on_the_results": {"notes": ["Within 1.5 eV of the Fermi level the density of states, per eV and atom and averaged over about 0.1 eV, is highest (0.35) at the lower end of that range. Within 1.5 eV of the Fermi level it is lowest (0.22) at +1.05 eV.", "The rest of the states lies in shells that aren't named, such as most elements' outer s, or in no orbital, as between the atoms. At the Fermi level it is so large that the named shells are a poor description. Most metals' empty p shells aren't projected on, so their neighbours' counts and shares take in part of that weight."]}, "run_times": {"this_property": ["Our DFT code, r²SCAN single point with density of states (7 atoms, 10×10×10 k-mesh, 18×18×18 k-mesh for the density of states): 18 s on 16 vCPUs (AMD EPYC)."]}}